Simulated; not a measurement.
{"formula": "Ir2O2F3", "space_group": "C2/c", "property": "relaxed structure and formation energy", "method": {"name": "r²SCAN", "program": "our DFT code", "known_error": "On oxides and halides in our tests, it missed measured formation enthalpies by 0.07 eV per atom and volumes by 1% on average. Its competing phases and elements may have used one too. Put on one zero, their energies agreed within 0.13 meV per atom in nine of ten, but about one magnetic run in fifty ended in another state."}, "notes": ["A learned potential took the relaxation's first steps, and DFT finished it. No distortion of lower symmetry was looked for, except any that an order of spins or orbitals brings, so the crystal may be unstable against one.", "The values with spin–orbit coupling rest on a further run, with no atom moved and the spins started along c. All the others leave it out. In our tests on six compounds, our DFT code and VASP differed by 0.01 eV per atom on average in the coupling's effect on the formation energy.", "The hull is built from a list of measured and predicted phases of these elements, in the same method. Most of those were relaxed by a learned potential and then loosely by DFT, which in a few left the potential's cell as it was.", "In our tests the cohesive energies of 22 transition metals missed by 0.4 eV per atom on average, and a compound carries its elements' errors in proportion.", "The states at the Fermi level are averaged over about 0.1 eV.", "A label such as F1 counts that element's sites, in the structure's order.", "The formation energy is relative to fcc Ir, O₂ molecules and F₂ molecules.", "Our list of phases has no other structure of this formula, so none was compared.", "Without a U, r²SCAN can turn an insulating oxide or halide with moments into a metal.", "r²SCAN can give a metal moments that are too large, or that the real one lacks, and can choose the wrong order."], "caution": "Some of these results are doubtful; see the notes after them.", "structure": {"cell": {"a": 12.505, "b": 4.675, "c": 5.495, "beta": 99.14}, "sites": [["Ir", "8f", 0.1514, 0.2395, 0.2944], ["O", "8f", 0.2034, 0.089, 0.629], ["F", "4e", 0, 0.063, 0.25], ["F", "8f", 0.0964, 0.4161, 0.9585]], "relaxed_in": "r²SCAN", "before_relaxation": {"source": "a guess, made by putting other elements into another crystal's structure, and relaxing or resizing it with learned potentials", "space_group": "C2/c", "cell": {"a": 12.524, "b": 4.661, "c": 5.507, "beta": 99.46}, "sites": [["Ir", "8f", 0.1511, 0.2392, 0.2948], ["O", "8f", 0.2033, 0.0886, 0.629], ["F", "4e", 0, 0.0597, 0.25], ["F", "8f", 0.0963, 0.4174, 0.9587]]}}, "values": {"formation_energy_eV_per_atom": -1.294, "energy_above_hull_meV_per_atom": 0, "cohesive_energy_eV_per_atom": 4.52, "band_gap_eV": 0.0, "states_at_fermi_level_per_eV_per_atom": 0.34, "unenhanced_sommerfeld_coefficient_mJ_per_K2_per_mol_of_atoms": 0.8, "density_g_per_cm3": 9.91, "volume_Å3_per_atom": 11.33, "magnetic_order": "antiferromagnetic", "kind_of_order_is_decided_in_this_method": false, "net_moment_μB_per_formula_unit": 0.0, "formation_energy_with_spin_orbit_eV_per_atom": -1.323, "band_gap_with_spin_orbit_eV": 0.0, "states_at_fermi_level_with_spin_orbit_per_eV_per_atom": 0.48, "dimensions_of_bonding": 3, "is_polar": false, "nearest_neighbours_Å": {"Ir–O": 1.95, "Ir–F": 2.02}, "neighbours": {"Ir": "3 O (1 at 1.95, 1 at 1.97 and 1 at 1.98 Å) and 3 F (1 at 2.02 and 2 at 2.04 Å) [IrO₃F₃ octahedron, angles 78 to 101°]", "O": "3 Ir (1 at 1.95, 1 at 1.97 and 1 at 1.98 Å)", "F1": "2 Ir at 2.04 Å (132° apart)", "F2": "2 Ir at 2.02 and 2.04 Å (130° apart)"}, "shortest_distances_of_other_pairs_Å": {"Ir–Ir": 3.07}, "lowest_mixture_of_other_formulas": [{"formula": "IrF3", "space_group": "R-3c", "share_of_atoms": 0.571, "formation_energy_eV_per_atom": -1.534, "structure_is_from": "the Materials Project"}, {"formula": "IrO2", "space_group": "P4_2/mnm", "share_of_atoms": 0.429, "formation_energy_eV_per_atom": -0.949, "structure_is_from": "the Materials Project"}], "energy_above_that_mixture_meV_per_atom": -10}, "notes_on_the_results": {"notes": ["Through its 3 O and 3 F, Ir shares an edge with 1 Ir, and corners with 7 Ir (Ir–O/F–Ir 126 to 132°).", "The relaxed crystal is itself among the listed phases, one built by analogy with a form of Nb₂O₂F₃.", "The magnetic order is undecided, since the lowest states are too close to rank with confidence.", "Spin–orbit coupling takes its largest spin moment from 0.16 to 0.07 μB."]}, "run_times": {"relaxation_and_ground_state": ["The learned potential PET-MAD, first guess at the structure, which DFT may not use (14 atoms): 18 s on 4 vCPUs (AMD EPYC).", "Our DFT code, r²SCAN single point, 5 runs (14 atoms): from 9 s (120 k-points, light settings) to 59 s (120 k-points, spin-polarised, light settings) on 4 vCPUs (AMD EPYC), summing to 1.9 min.", "Our DFT code, r²SCAN single point, 9 runs: from 10 s (28 atoms, 60 k-points, spin-polarised, light settings) to 49 s (28 atoms, 336 k-points, spin-polarised) on 16 vCPUs (AMD EPYC), summing to 3.0 min.", "Our DFT code, r²SCAN relaxation, 2 runs (14 atoms, 240 k-points): 11 s (5 steps) and 20 s (spin-polarised, 6 steps) on 16 vCPUs (AMD EPYC).", "Our DFT code, r²SCAN single point with band energies (28 atoms, 336 k-points, bands at 218 k-points, spin-polarised): 56 s on 16 vCPUs (AMD EPYC).", "Our DFT code, r²SCAN single point with density of states (28 atoms, 60 k-points, 480-point k-mesh for the density of states, spin-polarised): 34 s on 16 vCPUs (AMD EPYC).", "Our DFT code, r²SCAN+SOC single point with density of states (28 atoms, 60 k-points, 480-point k-mesh for the density of states): 12 min on 16 vCPUs (AMD EPYC).", "Together these used 4.6 vCPU-hours."]}}